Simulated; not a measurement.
{"formula": "Na2SrI4", "space_group": "Imma", "property": "Bader charges", "method": {"name": "r²SCAN+rVV10, with Bader's analysis of the density", "program": "our DFT code", "known_error": "In our tests on over 100 crystals, our DFT code's and VASP's mean charges of an element differed by 0.01 e in the median, and by about 0.3 e at most, in perchlorates, where our DFT code's match a calculation with all the electrons."}, "notes": ["A Bader charge is not an oxidation state: in a salt it's usually smaller, and in an alloy it also counts how the atoms share the space.", "Our own script averages the atoms' charges, and gives any maximum of the density on a bond between two like atoms of a non-metal or metalloid to those atoms.", "The values leave out spin–orbit coupling.", "The remaining notes are on the crystal's structure and ground state.", "The gap of a halide in r²SCAN+rVV10 is typically 25 to 35% too narrow, by our tests.", "With spin–orbit coupling a gap in r²SCAN+rVV10 is usually too narrow, so it needn't be nearer the real one than the gap without."], "values": {"mean_charges_e": {"Na": 0.87, "Sr": 1.55, "I": -0.82}, "mean_basin_volumes_Å3": {"Na": 10.7, "Sr": 20.6, "I": 60.3}}, "structure": {"cell": {"a": 9.239, "b": 9.67, "c": 13.109}, "sites": [["Na", "4c", 0.25, 0.25, 0.25], ["Na", "4e", 0, 0.25, 0.6439], ["Sr", "4a", 0, 0, 0], ["I", "8h", 0, 0.0237, 0.2472], ["I", "8i", 0.2416, 0.25, 0.0027]], "relaxed_in": "r²SCAN+rVV10", "starting_structure": "a calculated one from the Alexandria database"}, "ground_state": {"method": "r²SCAN+rVV10", "program": "our DFT code", "energy_above_hull_meV_per_atom": 40, "magnetic_order": "none"}, "notes_on_the_results": {"notes": ["The basins leave out 3% of the cell, where the density is under 0.001 electrons per bohr³."]}, "run_times": {"this_property": ["Our DFT code, r²SCAN+rVV10 single point with Bader charges (14 atoms, 72 k-points): 60 s on 4 vCPUs (Intel Xeon)."]}}